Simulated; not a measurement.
{"formula": "SrCaMn2O6", "space_group": "Pmc2_1", "property": "magnetic ground state among collinear orders", "method": {"name": "r²SCAN+U (U = 1.7 eV on Mn)", "program": "dft", "known_error": "On oxides and halides with a U in our tests, it told rightly whether a magnet has a net moment or is an antiferromagnet in 158 of 184, missed measured ordered moments by 0.3 μB on average, and gave an order to 10 of 11 that really have none. Its competing phases and elements may have used any of our builds. Put on one zero, their energies agreed within 0.13 meV per atom in nine of ten, but about one magnetic run in fifty ended in another state."}, "notes": ["The moments are spins alone, and a site's is that within a sphere whose radius is about 0.4 of its atom's shortest bond.", "In our tests on oxides, the gap in r²SCAN with a U missed measured ones by 0.5 eV on average, and was about as often too wide as too narrow."], "caution": "Some of these results are doubtful; see the notes after them.", "values": {"magnetic_order": "antiferromagnetic", "kind_of_order_is_decided_in_this_method": true, "net_moment_μB_per_formula_unit": 0.0, "site_moments_μB": {"Mn": [2.51, -2.51]}, "list_of_orders": [{"order": "spins opposed in none of the Mn–Mn pairs at 3.70 Å, all at 3.76 Å, all at 3.79 Å and all at 3.85 Å", "energy_meV_per_magnetic_atom": -26}, {"order": "the ground state's order (spins opposed in all of the Mn–Mn pairs at 3.70 Å, all at 3.76 Å, all at 3.79 Å and all at 3.85 Å)", "energy_meV_per_magnetic_atom": -26}, {"order": "spins opposed in none of the Mn–Mn pairs at 3.70 Å, all at 3.76 Å, all at 3.79 Å and none at 3.85 Å", "energy_meV_per_magnetic_atom": -23}, {"order": "spins opposed in all of the Mn–Mn pairs at 3.70 Å, half at 3.76 Å, half at 3.79 Å and all at 3.85 Å", "energy_meV_per_magnetic_atom": -23}, {"order": "parallel spins", "energy_meV_per_magnetic_atom": 0}]}, "structure": {"cell": {"a": 7.527, "b": 5.333, "c": 5.313}, "sites": [["Sr", "2a", 0, 0.2468, 0], ["Ca", "2b", 0.5, 0.2517, 0.0373], ["Mn", "4c", 0.2546, 0.2489, 0.5149], ["O", "2a", 0, 0.2899, 0.5135], ["O", "2b", 0.5, 0.1909, 0.5048], ["O", "4c", 0.2327, 0.0239, 0.2395], ["O", "4c", 0.2841, 0.4753, 0.7881]], "relaxed_in": "r²SCAN+U (U = 1.7 eV on Mn)", "starting_structure": "a calculated one from the Materials Project"}, "ground_state": {"method": "r²SCAN+U", "program": "dft", "energy_above_hull_meV_per_atom": 40}, "notes_on_the_results": {"notes": ["By their coarse meshes of k-points, the list's energies can be several meV off.", "Spins are opposed in all of the Mn–Mn pairs at 3.69 Å and in all at 3.76 Å. The spins form alternating (110) layers, 2.2 Å apart. The pairs that O bridges at over 140° are Mn–O–Mn at 3.69 to 3.83 Å (161 to 167°), all opposed.", "This is the lowest state found from 26 collinear starts. The list's distances and energies, per Mn, are from rougher runs with fewer k-points, on the structure relaxed from parallel spins. With the two compared states relaxed and with the full k-points, this state lies 34 meV per Mn below parallel spins. The order that is lowest in the list has no final run to set against this one, so the pattern of the opposed spins is in doubt. The list leaves out further states, from −21 up."]}}